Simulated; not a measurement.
{"series": "Cu in conducting borides, oxides and phosphides, on a metal's site", "what_changes": "the host", "about": "These values are gathered from the members' own records, and the series may have further members that aren't given here. A pair of members is compared in the methods that have both. The methods disagree on it if two put it in opposite orders, each by more than any stated margin, and it's otherwise too close to tell if one is within that margin. Signs are counted likewise. A percentage is null where the mean size is within the margin. Agreement between methods doesn't show that they're right.", "quantities": [{"quantity": "the solution energy from the guest's element, with the replaced atom going to its own pure element, in eV", "methods_and_checks": [{"for": ["TiB₂ (Ti site)", "ZrB₂ (Zr site)", "NbB₂ (Nb site)", "MoP (Mo site)", "HfB₂ (Hf site)", "TaB₂ (Ta site)", "IrO₂ (Ir site)"], "about": "Calculated in the DFT code at 0 K, at r²SCAN's structures, which began from a learned potential's search. The other methods are single points. These solution energies haven't been checked against measurements."}, {"for": ["RuO₂ (Ru site)"], "about": "The other methods are single points. These solution energies haven't been checked against measurements."}], "members": [{"member": "TiB₂ (Ti site)", "note": "Its own record lists a doubt.", "r²SCAN": 5.15, "PBEsol": 5.2, "RPBE": 4.86, "optB86b-vdW": 5.07}, {"member": "ZrB₂ (Zr site)", "note": "Its own record lists a doubt.", "r²SCAN": 4.93, "PBEsol": 5.08, "RPBE": 4.7, "optB86b-vdW": 4.95}, {"member": "NbB₂ (Nb site)", "note": "Its own record lists a doubt.", "r²SCAN": 2.68, "PBEsol": 2.89, "RPBE": 2.65, "optB86b-vdW": 2.72}, {"member": "MoP (Mo site)", "r²SCAN": 2.44, "PBEsol": 2.46, "RPBE": 2.28, "optB86b-vdW": 2.36}, {"member": "RuO₂ (Ru site)"}, {"member": "HfB₂ (Hf site)", "note": "Its own record lists a doubt.", "r²SCAN": 4.82, "PBEsol": 4.96, "RPBE": 4.52, "optB86b-vdW": 4.78}, {"member": "TaB₂ (Ta site)", "note": "Its own record lists a doubt.", "r²SCAN": 2.06, "PBEsol": 2.32, "RPBE": 2.01, "optB86b-vdW": 2.12}, {"member": "IrO₂ (Ir site)", "note": "Its own record lists a doubt.", "r²SCAN": 0.99, "PBEsol": 0.91, "RPBE": 0.68, "optB86b-vdW": 0.88}]}, {"quantity": "the migration barrier of the guest and a vacancy as a pair, along the easiest direction, in eV", "methods_and_checks": [{"for": ["TiB₂ (Ti site)", "ZrB₂ (Zr site)", "NbB₂ (Nb site)", "MoP (Mo site)", "HfB₂ (Hf site)", "TaB₂ (Ta site)", "IrO₂ (Ir site)"], "about": "Calculated in the DFT code at 0 K, at r²SCAN's structures, which began from a learned potential's search. The other methods are single points. In compounds, activation energies were on average 51% off the measured ones, and 9 of 10 were too high. That misses our mark for the values."}, {"for": ["RuO₂ (Ru site)"], "about": "The other methods are single points. In compounds, activation energies were on average 51% off the measured ones, and 9 of 10 were too high. That misses our mark for the values."}], "members": [{"member": "TiB₂ (Ti site)", "note": "A host atom's hop limits the path, and atoms can take wrong sites well under its top. Cycles with two host atoms on wrong sites weren't tried, so the barrier is an upper bound. Its own record lists a doubt.", "r²SCAN": 4.7, "PBEsol": 4.87, "RPBE": 4.54, "optB86b-vdW": 4.7}, {"member": "ZrB₂ (Zr site)", "note": "A host atom's hop limits the path, and atoms can take wrong sites well under its top. Cycles with two host atoms on wrong sites weren't tried, so the barrier is an upper bound. Its own record lists a doubt.", "r²SCAN": 4.1, "PBEsol": 4.25, "RPBE": 4.04, "optB86b-vdW": 4.12}, {"member": "NbB₂ (Nb site)", "note": "Its own record lists a doubt.", "r²SCAN": 5.13, "PBEsol": 5.33, "RPBE": 4.97, "optB86b-vdW": 5.04}, {"member": "MoP (Mo site)", "note": "Its own record lists a doubt.", "r²SCAN": 3.84, "PBEsol": 3.91, "RPBE": 3.72, "optB86b-vdW": 3.75}, {"member": "RuO₂ (Ru site)"}, {"member": "HfB₂ (Hf site)", "note": "A host atom's hop limits the path, and atoms can take wrong sites well under its top. Cycles with two host atoms on wrong sites weren't tried, so the barrier is an upper bound. Its own record lists a doubt.", "r²SCAN": 4.51, "PBEsol": 4.61, "RPBE": 4.34, "optB86b-vdW": 4.45}, {"member": "TaB₂ (Ta site)", "note": "Its own record lists a doubt.", "r²SCAN": 5.34, "PBEsol": 5.49, "RPBE": 5.07, "optB86b-vdW": 5.17}, {"member": "IrO₂ (Ir site)", "note": "Its own record lists a doubt.", "r²SCAN": 4.66, "PBEsol": 4.53, "RPBE": 4.0, "optB86b-vdW": 4.38}]}, {"quantity": "the activation energy at a fixed concentration of vacancies, in eV", "methods_and_checks": [{"for": ["TiB₂ (Ti site)", "ZrB₂ (Zr site)", "NbB₂ (Nb site)", "MoP (Mo site)", "HfB₂ (Hf site)", "TaB₂ (Ta site)", "IrO₂ (Ir site)"], "about": "Calculated in the DFT code at 0 K, at r²SCAN's structures, which began from a learned potential's search. The other methods are single points. In compounds, activation energies were on average 51% off the measured ones, and 9 of 10 were too high. That misses our mark for the values."}, {"for": ["RuO₂ (Ru site)"], "about": "The other methods are single points. In compounds, activation energies were on average 51% off the measured ones, and 9 of 10 were too high. That misses our mark for the values."}], "members": [{"member": "TiB₂ (Ti site)", "note": "A host atom's hop limits the path, and atoms can take wrong sites well under its top. Cycles with two host atoms on wrong sites weren't tried, so the barrier is an upper bound. Its own record lists a doubt.", "r²SCAN": 4.85, "PBEsol": 4.99, "RPBE": 4.64, "optB86b-vdW": 4.81}, {"member": "ZrB₂ (Zr site)", "note": "A host atom's hop limits the path, and atoms can take wrong sites well under its top. Cycles with two host atoms on wrong sites weren't tried, so the barrier is an upper bound. Its own record lists a doubt.", "r²SCAN": 4.25, "PBEsol": 4.4, "RPBE": 4.14, "optB86b-vdW": 4.22}, {"member": "NbB₂ (Nb site)", "note": "Its own record lists a doubt.", "r²SCAN": 4.98, "PBEsol": 5.26, "RPBE": 4.87, "optB86b-vdW": 4.94}, {"member": "MoP (Mo site)", "note": "Its own record lists a doubt.", "r²SCAN": 3.67, "PBEsol": 3.77, "RPBE": 3.56, "optB86b-vdW": 3.6}, {"member": "RuO₂ (Ru site)"}, {"member": "HfB₂ (Hf site)", "note": "A host atom's hop limits the path, and atoms can take wrong sites well under its top. Cycles with two host atoms on wrong sites weren't tried, so the barrier is an upper bound. Its own record lists a doubt.", "r²SCAN": 4.68, "PBEsol": 4.79, "RPBE": 4.46, "optB86b-vdW": 4.59}, {"member": "TaB₂ (Ta site)", "note": "Its own record lists a doubt.", "r²SCAN": 5.18, "PBEsol": 5.39, "RPBE": 4.94, "optB86b-vdW": 5.04}, {"member": "IrO₂ (Ir site)", "note": "Its own record lists a doubt.", "r²SCAN": 4.64, "PBEsol": 4.47, "RPBE": 3.96, "optB86b-vdW": 4.34}]}, {"quantity": "the binding energy of the lowest pair of the guest and a vacancy, positive where they attract, in eV", "methods_and_checks": [{"for": ["TiB₂ (Ti site)", "ZrB₂ (Zr site)", "NbB₂ (Nb site)", "MoP (Mo site)", "HfB₂ (Hf site)", "TaB₂ (Ta site)", "IrO₂ (Ir site)"], "about": "Calculated in the DFT code at 0 K, at r²SCAN's structures, which began from a learned potential's search. The other methods are single points. In compounds, activation energies were on average 51% off the measured ones, and 9 of 10 were too high. That misses our mark for the values."}, {"for": ["RuO₂ (Ru site)"], "about": "The other methods are single points. In compounds, activation energies were on average 51% off the measured ones, and 9 of 10 were too high. That misses our mark for the values."}], "members": [{"member": "TiB₂ (Ti site)", "note": "A host atom's hop limits the path, and atoms can take wrong sites well under its top. Cycles with two host atoms on wrong sites weren't tried, so the barrier is an upper bound. Its own record lists a doubt.", "r²SCAN": -0.15, "PBEsol": -0.12, "RPBE": -0.11, "optB86b-vdW": -0.12}, {"member": "ZrB₂ (Zr site)", "note": "A host atom's hop limits the path, and atoms can take wrong sites well under its top. Cycles with two host atoms on wrong sites weren't tried, so the barrier is an upper bound. Its own record lists a doubt.", "r²SCAN": -0.15, "PBEsol": -0.15, "RPBE": -0.11, "optB86b-vdW": -0.1}, {"member": "NbB₂ (Nb site)", "note": "Its own record lists a doubt.", "r²SCAN": 0.15, "PBEsol": 0.07, "RPBE": 0.1, "optB86b-vdW": 0.1}, {"member": "MoP (Mo site)", "note": "Its own record lists a doubt.", "r²SCAN": 0.17, "PBEsol": 0.14, "RPBE": 0.17, "optB86b-vdW": 0.15}, {"member": "RuO₂ (Ru site)"}, {"member": "HfB₂ (Hf site)", "note": "A host atom's hop limits the path, and atoms can take wrong sites well under its top. Cycles with two host atoms on wrong sites weren't tried, so the barrier is an upper bound. Its own record lists a doubt.", "r²SCAN": -0.18, "PBEsol": -0.18, "RPBE": -0.12, "optB86b-vdW": -0.14}, {"member": "TaB₂ (Ta site)", "note": "Its own record lists a doubt.", "r²SCAN": 0.17, "PBEsol": 0.1, "RPBE": 0.13, "optB86b-vdW": 0.13}, {"member": "IrO₂ (Ir site)", "note": "Its own record lists a doubt.", "r²SCAN": 0.03, "PBEsol": 0.06, "RPBE": 0.04, "optB86b-vdW": 0.04}]}]}